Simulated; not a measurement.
{"formula": "Ni6Rh5Cu", "space_group": "Cmmm", "property": "magnetic ground state among collinear orders", "method": {"name": "r²SCAN", "program": "dft", "known_error": "On metals of V to Ni other than oxides and halides in our tests, it told rightly whether a magnet has a net moment or is an antiferromagnet in 82 of 96, made strong magnets' net moments 14% too large on average, and gave moments to 13 of 22 that have no magnetic order. Its competing phases and elements may have used any of our builds. Put on one zero, their energies agreed within 0.13 meV per atom in nine of ten, but about one magnetic run in fifty ended in another state."}, "notes": ["The moments are spins alone, and a site's is that within a sphere whose radius is about 0.4 of its atom's shortest bond.", "A label such as Ni1 counts that element's sites, in the structure's order.", "Moments that are too large can reverse the polarisation's sign, as they do in iron.", "In our tests r²SCAN made most magnetic metals' net moments too large, a few by over half. A weak moment can be several times too large, and even a large one may not be real."], "caution": "Some of these results are doubtful; see the notes after them.", "structure": {"cell": {"a": 3.678, "b": 11.042, "c": 7.222}, "sites": [["Ni", "4k", 0, 0, 0.2521], ["Ni", "8n", 0, 0.3344, 0.2513], ["Rh", "2b", 0.5, 0, 0], ["Rh", "4i", 0, 0.1673, 0], ["Rh", "4j", 0, 0.1655, 0.5], ["Cu", "2c", 0.5, 0, 0.5]], "relaxed_in": "r²SCAN", "starting_structure": "a calculated one from the Alexandria database"}, "values": {"magnetic_order": "ferromagnetic", "kind_of_order_is_decided_in_this_method": true, "net_moment_μB_per_formula_unit": 9.94, "magnetisation_T": 0.79, "site_moments_μB": {"Ni1": 0.97, "Ni2": 0.96, "Rh1": 0.99, "Rh2": 0.9, "Rh3": 0.92, "Cu": 0.09}, "spin_polarisation_at_fermi_level_percent": -47, "list_of_orders": [{"order": "parallel spins", "energy_meV_per_magnetic_atom": 0}, {"order": "spins opposed in all of the Ni1–Ni2 pairs at 2.59 Å (0.7 μB on Ni and no moment on Rh)", "energy_meV_per_magnetic_atom": 51}, {"order": "spins opposed in none of the Ni2–Rh1 pairs at 2.57 Å, 1/3 of the Ni2–Rh2 pairs at 2.58 Å and none of the Ni1–Ni2 pairs at 2.59 Å (0.7 μB on Ni and 0.3 to 0.8 μB on Rh)", "energy_meV_per_magnetic_atom": 54}]}, "ground_state": {"method": "r²SCAN", "program": "dft", "energy_above_hull_meV_per_atom": 33}, "notes_on_the_results": {"notes": ["By their coarse meshes of k-points, the list's energies can be several meV off.", "The polarisation is averaged over about 0.1 eV, and is negative since it favours the minority spin.", "This is the lowest state found from 34 collinear starts. The list's distances and energies, per Ni or Rh atom, are from rougher runs with fewer k-points, on the structure relaxed from parallel spins. With the two compared states relaxed and with the full k-points, the best other state lies 50 meV per Ni or Rh atom higher. The list leaves out further states, from +61 up.", "The ground state leaves out spin–orbit coupling, which is strong on Rh, and can change or remove the moments, and with them the order and any gap."]}}